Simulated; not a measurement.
{"formula": "BaVN3", "space_group": "Cmcm", "property": "plasma frequency and Fermi velocity", "method": {"name": "r²SCAN", "program": "The DFT code and BoltzTraP2 26.3.1", "known_error": "In our tests on 28 metals, its plasma frequencies missed the measured ones by 13% in the median and were mostly too high, most of all in the magnets Fe and FeSn, at 1.7 and 2.6 times the measured."}, "notes": ["BoltzTraP2 interpolated the bands from 564 irreducible k-points. The sums over the Fermi surface are at 300 K, without spin–orbit coupling. The plasma frequency is Drude's, unscreened. All electrons are taken to have one mean free path λ, which isn't calculated. Correlations that make electrons heavier are left out."], "caution": "Some of these results are doubtful; see the notes after them.", "values": {"plasma_frequency_eV": 0.99, "rms_fermi_velocity_1e5_m_per_s": 2.2, "resistivity_times_mean_free_path_1e-16_ohm_m2": 127, "lowest_plasma_frequency_eV": 0.55, "highest_plasma_frequency_eV": 1.3, "resistivity_times_mean_free_path_along_best_axis_1e-16_ohm_m2": 68.2, "resistivity_times_mean_free_path_along_worst_axis_1e-16_ohm_m2": 421}, "structure": {"cell": {"a": 4.227, "b": 12.788, "c": 5.774}, "sites": [["Ba", "4c", 0, 0.363, 0.25], ["V", "4c", 0, 0.0862, 0.25], ["N", "4a", 0, 0, 0], ["N", "8g", 0.1571, 0.6711, 0.25]], "relaxed_in": "r²SCAN", "starting_structure": "a calculated one from the Open Quantum Materials Database"}, "ground_state": {"method": "r²SCAN", "program": "dft", "energy_above_hull_meV_per_atom": 65, "magnetic_order": "none"}, "notes_on_the_results": {"notes": ["The plasma frequency is 1.30 eV along c, 0.96 along a and 0.55 along b, with a root mean square of 0.99. On their own k-mesh, these sums have 0.12 states per eV and atom at the Fermi level.", "The resistivity times λ is 68.2 × 10⁻¹⁶ Ω m² along c, 151 along a and 421 along b, with a harmonic mean of 127.", "In this method it has few carriers, whose number rests on a slight overlap of the bands, so these figures are only rough.", "The remaining notes are on the crystal's structure and ground state.", "The ground state's bands, in r²SCAN, touch or overlap only slightly, and that functional can close a real gap."]}, "run_times": {"this_property": ["r²SCAN single point with band energies, 5 runs (10 atoms, 270 k-points): from 6 s (bands at 320 k-points) to 15 s (bands at 564 k-points) on 16 vCPUs (AMD EPYC), summing to 44 s.", "BoltzTraP2, band interpolation and Boltzmann transport, 3 runs (10 atoms, 3 bands): from 3 s (99 irreducible k-points) to 4 s (564 irreducible k-points) on 4 vCPUs (AMD EPYC), summing to 10 s.", "Together these used 12 vCPU-minutes."]}}